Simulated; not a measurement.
{"formula": "Ni2Ge3O8", "space_group": "C2/m", "property": "electric field gradients and quadrupole couplings", "method": {"name": "r²SCAN+U (U = 2.4 eV on Ni)", "program": "our DFT code", "known_error": "In our tests on 74 crystals, none a known magnet or with a U, 83 quadrupole couplings lay typically 10% from the measured ones, but small ones can be far off, and in four salts with nearly degenerate d orbitals Fe's Mössbauer splittings were mostly 1.6 to 3 times too large."}, "notes": ["The gradients are for atoms at rest. Vzz is the tensor's principal value of largest size. A coupling is the size of eQVzz/h, for the isotope's tabulated quadrupole moment Q (Stone, IAEA, INDC(NDS)-0833, 2021). A site's number counts its element's sites in the structure's order.", "The gradient at Ni is less sure than the known error says. In our repeats of gradients over 0.3 × 10²¹ V/m² that passed our other checks, our DFT code's and VASP's sizes differed by over a quarter at 17 of 48 sites of Ni and 12 of 44 of Ir, against 4% of all others.", "The gradients are those of the magnetic state, whose order, uneven filling of the orbitals or slight distortion can give a site a gradient or an asymmetry that the structure's symmetry forbids. Where it makes a site's atoms differ, the largest is given. An NQR line leaves out the hyperfine field of that order, which would split it.", "The remaining notes are on the crystal's structure and ground state.", "In our tests on oxides of divalent Mn or Ni, the gap in r²SCAN with a U was mostly too narrow, by up to 1.8 eV.", "r²SCAN+U can choose the wrong magnetic order, or give one to a crystal that really has none."], "caution": "Some of these results are doubtful; see the notes after them.", "structure": {"cell": {"a": 9.603, "b": 5.705, "c": 4.893, "beta": 97.6}, "sites": [["Ni", "4i", 0.2898, 0, 0.9388], ["Ge", "2a", 0, 0, 0], ["Ge", "4h", 0, 0.2592, 0.5], ["O", "4i", 0.1002, 0, 0.3523], ["O", "4i", 0.3939, 0, 0.6176], ["O", "8j", 0.1152, 0.2269, 0.853]], "relaxed_in": "r²SCAN+U (U = 2.4 eV on Ni)", "starting_structure": "a calculated one from the Alexandria database"}, "values": {"sites": {"Ni": {"Vzz_1e21_V_per_m2": 4.02, "asymmetry": 0.12, "isotope": "61Ni", "quadrupole_coupling_size_MHz": 15.8, "highest_NQR_line_MHz": 7.9}, "Ge1": {"Vzz_1e21_V_per_m2": -3.9, "asymmetry": 0.06, "isotope": "73Ge", "quadrupole_coupling_size_MHz": 18.5, "highest_NQR_line_MHz": 3.08}, "Ge2": {"Vzz_1e21_V_per_m2": -2.98, "asymmetry": 0.81, "isotope": "73Ge", "quadrupole_coupling_size_MHz": 14.1, "highest_NQR_line_MHz": 2.22}, "O1": {"Vzz_1e21_V_per_m2": -6.31, "asymmetry": 0.03, "Vzz_axis": "at 58° to its shortest bond (to Ge)", "isotope": "17O", "quadrupole_coupling_size_MHz": 3.91, "highest_NQR_line_MHz": 1.17}, "O2": {"Vzz_1e21_V_per_m2": -11.2, "asymmetry": 0.3, "Vzz_axis": "at 83° to its shortest bond (to Ge)", "isotope": "17O", "quadrupole_coupling_size_MHz": 6.93, "highest_NQR_line_MHz": 2.04}, "O3": {"Vzz_1e21_V_per_m2": -6.15, "asymmetry": 0.35, "Vzz_axis": "at 87° to its shortest bond (to Ge)", "isotope": "17O", "quadrupole_coupling_size_MHz": 3.81, "highest_NQR_line_MHz": 1.12}}}, "ground_state": {"method": "r²SCAN+U", "program": "our DFT code", "energy_above_hull_meV_per_atom": 78, "magnetic_order": "antiferromagnetic"}, "notes_on_the_results": {"notes": ["By Löwdin's projections, O1's p orbital along the axis of Vzz holds 1.79 electrons, and the two across it 1.61 each on average; O2's p orbital along the axis of Vzz holds 1.87 electrons, and the two across it 1.61 each on average; O3's p orbital along the axis of Vzz holds 1.82 electrons, and the two across it 1.65 each on average. These counts move charge from anions to cations, so they compare only between sites with like neighbours, and to about 0.03 electron. In our tests such counts followed large changes of a gradient, but not always those of about 10%.", "Where the asymmetry is near 1, Vzz's sign and axis say little."]}, "run_times": {"this_property": ["Our DFT code, r²SCAN+U single point with electric field gradients (26 atoms, 144 k-points, spin-polarised): 44 s on 16 vCPUs (AMD EPYC).", "Our DFT code, r²SCAN+U single point (26 atoms, 144 k-points, spin-polarised): 54 s on 16 vCPUs (AMD EPYC).", "Together these used 26 vCPU-minutes."]}}